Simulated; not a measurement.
{"formula": "TlC6OF5", "space_group": "P-1", "property": "orbital make-up of the electronic states", "method": {"name": "r²SCAN+rVV10, with Löwdin's projections of the states", "program": "our DFT code", "known_error": "In our tests on 61 crystals, our DFT code and VASP agreed within 0.05 eV on a centre and 1 point on a share nine times in ten, but another choice of orbitals often changes a share by 10 to 60% of itself, and typically moves a centre by 0.1 eV, or by 0.3 for an early metal's d and 0.7 for a metal's p."}, "notes": ["Our DFT code projects the states on free atoms' orbitals, made orthogonal by Löwdin's method, and our own script averages over energy, so counts and shares are approximate.", "A shell's centre is the mean energy of the middle 80% of its filled states, over all its element's atoms, and its marks are the means around their 10% and 90% points. Its count includes its share of the bonds, so a formally empty shell has one too.", "Energies are from the valence-band top, and states are counted down to −12 eV, or −17 for Tl 6s. A shell may have gaps between its marks, so its centre is a mean and needn't be a level. Weight in a distant band can pull a mark far out, and the centre too.", "The shares of the highest filled and the lowest empty state are means over any states that are degenerate with them. Those within 0.3 eV can differ, since a flatter band nearby can outweigh that state.", "The rest of the states lies in shells that aren't named, such as most elements' outer s, or in no orbital, as between the atoms.", "These states are calculated without spin–orbit coupling, which would split Tl 6p.", "The remaining notes are on the crystal's structure and ground state.", "The gap in r²SCAN+rVV10 is typically 20 to 30% too narrow, by our tests."], "caution": "Some of these results are doubtful; see the notes after them.", "values": {"filled_shells": {"Tl 6s": {"electrons_per_atom": 1.9, "centre_eV": -3.47, "lower_mark_eV": -6.3, "upper_mark_eV": -1.3}, "Tl 6p": {"electrons_per_atom": 0.5, "centre_eV": -4.14, "lower_mark_eV": -9.0, "upper_mark_eV": -0.5}, "C 2p": {"electrons_per_atom": 2.3, "centre_eV": -6.36, "lower_mark_eV": -10.9, "upper_mark_eV": -0.7}, "O 2p": {"electrons_per_atom": 4.7, "centre_eV": -3.69, "lower_mark_eV": -7.5, "upper_mark_eV": -0.6}, "F 2p": {"electrons_per_atom": 5.2, "centre_eV": -6.87, "lower_mark_eV": -10.1, "upper_mark_eV": -4.2}}, "shares_within_0.3_eV_of_the_valence_band_top_percent": {"C 2p": 56, "O 2p": 26, "F 2p": 12, "Tl 6p": 3, "Tl 6s": 2, "the rest": 1}, "shares_within_0.3_eV_of_the_conduction_band_bottom_percent": {"Tl 6p": 47, "C 2p": 20, "F 2p": 9, "O 2p": 1, "the rest": 24}, "shares_of_the_highest_filled_state_percent": {"C 2p": 52, "O 2p": 24, "F 2p": 13, "Tl 6s": 5, "Tl 6p": 4, "the rest": 1}, "shares_of_the_lowest_empty_state_percent": {"Tl 6p": 50, "C 2p": 19, "F 2p": 8, "O 2p": 1, "the rest": 23}}, "structure": {"cell": {"a": 4.161, "b": 8.913, "c": 9.683, "alpha": 109.17, "beta": 102.21, "gamma": 88.6}, "sites": [["Tl", "2i", 0.1975, 0.344, 0.3215], ["C", "2i", 0.0097, 0.8825, 0.3057], ["C", "2i", 0.0241, 0.2258, 0.6232], ["C", "2i", 0.2023, 0.1278, 0.8288], ["C", "2i", 0.2679, 0.3501, 0.6801], ["C", "2i", 0.4462, 0.2485, 0.8895], ["C", "2i", 0.4768, 0.3555, 0.8164], ["O", "2i", 0.2927, 0.454, 0.6127], ["F", "2i", 0.1715, 0.0232, 0.8979], ["F", "2i", 0.1918, 0.7869, 0.5063], ["F", "2i", 0.252, 0.9959, 0.3648], ["F", "2i", 0.2789, 0.5309, 0.1214], ["F", "2i", 0.3446, 0.7394, 0.9811]], "relaxed_in": "r²SCAN+rVV10", "starting_structure": "a measured one from the Crystallography Open Database"}, "ground_state": {"method": "r²SCAN+rVV10", "program": "our DFT code", "energy_above_hull_meV_per_atom": 357, "magnetic_order": "none"}, "notes_on_the_results": {"notes": ["What a shell has below the lowest energy that is counted, as in the 2s bands of N, O and F, is left out, so its count can be short. That limit may run through a band here, so the marks and centres of C 2p and F 2p may depend on it.", "The remaining notes are on the crystal's structure and ground state.", "Its volume ends 5% smaller than in the measured structure from which it began. The calculation leaves out thermal and zero-point expansion."]}, "run_times": {"this_property": ["Our DFT code, r²SCAN+rVV10 single point with density of states (26 atoms, 54 k-points, 686-point k-mesh for the density of states): 68 s on 16 vCPUs (AMD EPYC)."]}}